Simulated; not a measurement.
{"series": "A molecule breaks one of a surface atom's bonds (the proton's relay: none; the surface: Ge(100)-(2×1), with one H on each dimer atom; the site: 1; the bond: to *GeH (a dimer bond); the atom's end groups: (OH); the atom's bonds to the solid: 3)", "what_changes": "the etchant", "about": "These values are gathered from the members' own records, and the series may have further members that aren't given here. A pair of members is compared in the methods that have both. The methods disagree on it if two put it in opposite orders, each by more than any stated margin, and it's otherwise too close to tell if one is within that margin. Signs are counted likewise. A percentage is null where the mean size is within the margin. Agreement between methods doesn't show that they're right.", "quantities": [{"quantity": "the barrier from the lowest earlier minimum on the surface to the saddle, in eV", "methods_and_checks": ["Plane-wave PAW DFT on slabs in VASP 6.6.1, with no zero-point terms. A learned potential proposed the structures, r²SCAN+rVV10 converged them, and any other method is a single point on those. Where 17 saddles from the same search were set against experiments, mostly for small molecules on silicon and metals, r²SCAN+rVV10's energy from the gas was off by 0.38 eV on average (70% of their mean size), and too low in 16. Against seven measured activation energies of eliminations from silanes, halodisilanes and germanes in the gas, r²SCAN+rVV10 with zero-point terms was off by 0.18 eV on average (8%), and missed our mark on the changes between like reactions (0.28 eV off, or about 100% of their mean size). On those molecules ωB97M-V (7%) and CCSD(T) (5%) met our marks. The highest step of one atom's removal didn't predict the measured activation energies of eight whole etches of Si and SiO₂, and missed our mark. Three of those, all by halogens or their atoms, had a stage for which no path to a stable product was found, and the other five were off by 0.8 eV on average (about 80%). These checks, and any counts of repeated searches, are from calculations in our DFT code, another code. The quickest 26 of 28 steps that were searched afresh in both codes had the same sort of outcome, though in one a search found only a part of the path. Their r²SCAN+rVV10 barriers and other energies differed by a mean 0.018 eV (under 2%), and by at most 0.05 eV but for two reaction energies (0.13 and 0.28 eV), whose searches probably found different products. The other 2 weren't compared. RPBE has no dispersion term, so can put a state that dispersion binds, as it does a large adsorbed molecule, far too high. The methods' agreement is therefore also counted without it. A value “on a cluster” is a hybrid's on the slab, corrected to the named method on a cluster that is cut from it, and so isn't independent of that hybrid's."], "members": [{"member": "HF", "r²SCAN+rVV10": 1.53, "HSE06-D3(BJ)": 1.6, "rev-vdW-DF2": 1.38, "RPBE": 1.42, "ωB97M-V on a cluster": 1.64}, {"member": "H₂O", "r²SCAN+rVV10": 1.24, "HSE06-D3(BJ)": 1.3, "rev-vdW-DF2": 1.13, "RPBE": 1.24, "ωB97M-V on a cluster": 1.32}], "agreement": {"margin": 0.03, "all methods but RPBE and ωB97M-V on a cluster": {"on_each_member's_sign": {"agree": 2, "disagree": 0}, "on_each_pair's_order": {"agree": 1, "disagree": 0}}, "all methods": {"on_each_member's_sign": {"agree": 2, "disagree": 0}, "on_each_pair's_order": {"agree": 1, "disagree": 0}}, "HSE06-D3(BJ) against r²SCAN+rVV10": {"on_each_member's_sign": {"agree": 2, "disagree": 0}, "on_each_pair's_order": {"agree": 1, "disagree": 0}, "mean_difference": 0.065, "mean_absolute_difference_as_percent_of_the_mean_size": 4.7, "mean_absolute_difference_in_changes_between_members_as_percent_of_their_mean_size": 3.4}, "rev-vdW-DF2 against r²SCAN+rVV10": {"on_each_member's_sign": {"agree": 2, "disagree": 0}, "on_each_pair's_order": {"agree": 1, "disagree": 0}, "mean_difference": -0.13, "mean_absolute_difference_as_percent_of_the_mean_size": 9.4, "mean_absolute_difference_in_changes_between_members_as_percent_of_their_mean_size": 13.8}, "RPBE against r²SCAN+rVV10": {"on_each_member's_sign": {"agree": 2, "disagree": 0}, "on_each_pair's_order": {"agree": 1, "disagree": 0}, "mean_difference": -0.055, "mean_absolute_difference_as_percent_of_the_mean_size": 4.0, "mean_absolute_difference_in_changes_between_members_as_percent_of_their_mean_size": 37.9}, "ωB97M-V on a cluster against r²SCAN+rVV10": {"on_each_member's_sign": {"agree": 2, "disagree": 0}, "on_each_pair's_order": {"agree": 1, "disagree": 0}, "mean_difference": 0.095, "mean_absolute_difference_as_percent_of_the_mean_size": 6.9, "mean_absolute_difference_in_changes_between_members_as_percent_of_their_mean_size": 10.3}}}, {"quantity": "the largest rise on the whole way from the reactants to the products, any desorption included, in eV", "methods_and_checks": ["Plane-wave PAW DFT on slabs in VASP 6.6.1, with no zero-point terms. A learned potential proposed the structures, r²SCAN+rVV10 converged them, and any other method is a single point on those. Where 17 saddles from the same search were set against experiments, mostly for small molecules on silicon and metals, r²SCAN+rVV10's energy from the gas was off by 0.38 eV on average (70% of their mean size), and too low in 16. Against seven measured activation energies of eliminations from silanes, halodisilanes and germanes in the gas, r²SCAN+rVV10 with zero-point terms was off by 0.18 eV on average (8%), and missed our mark on the changes between like reactions (0.28 eV off, or about 100% of their mean size). On those molecules ωB97M-V (7%) and CCSD(T) (5%) met our marks. The highest step of one atom's removal didn't predict the measured activation energies of eight whole etches of Si and SiO₂, and missed our mark. Three of those, all by halogens or their atoms, had a stage for which no path to a stable product was found, and the other five were off by 0.8 eV on average (about 80%). These checks, and any counts of repeated searches, are from calculations in our DFT code, another code. The quickest 26 of 28 steps that were searched afresh in both codes had the same sort of outcome, though in one a search found only a part of the path. Their r²SCAN+rVV10 barriers and other energies differed by a mean 0.018 eV (under 2%), and by at most 0.05 eV but for two reaction energies (0.13 and 0.28 eV), whose searches probably found different products. The other 2 weren't compared. RPBE has no dispersion term, so can put a state that dispersion binds, as it does a large adsorbed molecule, far too high. The methods' agreement is therefore also counted without it. A value “on a cluster” is a hybrid's on the slab, corrected to the named method on a cluster that is cut from it, and so isn't independent of that hybrid's."], "members": [{"member": "HF", "r²SCAN+rVV10": 1.53, "HSE06-D3(BJ)": 1.6, "rev-vdW-DF2": 1.38, "RPBE": 1.42, "ωB97M-V on a cluster": 1.64}, {"member": "H₂O", "r²SCAN+rVV10": 1.24, "HSE06-D3(BJ)": 1.3, "rev-vdW-DF2": 1.13, "RPBE": 1.24, "ωB97M-V on a cluster": 1.32}], "agreement": {"margin": 0.03, "all methods but RPBE and ωB97M-V on a cluster": {"on_each_member's_sign": {"agree": 2, "disagree": 0}, "on_each_pair's_order": {"agree": 1, "disagree": 0}}, "all methods": {"on_each_member's_sign": {"agree": 2, "disagree": 0}, "on_each_pair's_order": {"agree": 1, "disagree": 0}}, "HSE06-D3(BJ) against r²SCAN+rVV10": {"on_each_member's_sign": {"agree": 2, "disagree": 0}, "on_each_pair's_order": {"agree": 1, "disagree": 0}, "mean_difference": 0.065, "mean_absolute_difference_as_percent_of_the_mean_size": 4.7, "mean_absolute_difference_in_changes_between_members_as_percent_of_their_mean_size": 3.4}, "rev-vdW-DF2 against r²SCAN+rVV10": {"on_each_member's_sign": {"agree": 2, "disagree": 0}, "on_each_pair's_order": {"agree": 1, "disagree": 0}, "mean_difference": -0.13, "mean_absolute_difference_as_percent_of_the_mean_size": 9.4, "mean_absolute_difference_in_changes_between_members_as_percent_of_their_mean_size": 13.8}, "RPBE against r²SCAN+rVV10": {"on_each_member's_sign": {"agree": 2, "disagree": 0}, "on_each_pair's_order": {"agree": 1, "disagree": 0}, "mean_difference": -0.055, "mean_absolute_difference_as_percent_of_the_mean_size": 4.0, "mean_absolute_difference_in_changes_between_members_as_percent_of_their_mean_size": 37.9}, "ωB97M-V on a cluster against r²SCAN+rVV10": {"on_each_member's_sign": {"agree": 2, "disagree": 0}, "on_each_pair's_order": {"agree": 1, "disagree": 0}, "mean_difference": 0.095, "mean_absolute_difference_as_percent_of_the_mean_size": 6.9, "mean_absolute_difference_in_changes_between_members_as_percent_of_their_mean_size": 10.3}}}, {"quantity": "the saddle's energy from the gas, in eV", "methods_and_checks": ["Plane-wave PAW DFT on slabs in VASP 6.6.1, with no zero-point terms. A learned potential proposed the structures, r²SCAN+rVV10 converged them, and any other method is a single point on those. Where 17 saddles from the same search were set against experiments, mostly for small molecules on silicon and metals, r²SCAN+rVV10's energy from the gas was off by 0.38 eV on average (70% of their mean size), and too low in 16. Against seven measured activation energies of eliminations from silanes, halodisilanes and germanes in the gas, r²SCAN+rVV10 with zero-point terms was off by 0.18 eV on average (8%), and missed our mark on the changes between like reactions (0.28 eV off, or about 100% of their mean size). On those molecules ωB97M-V (7%) and CCSD(T) (5%) met our marks. The highest step of one atom's removal didn't predict the measured activation energies of eight whole etches of Si and SiO₂, and missed our mark. Three of those, all by halogens or their atoms, had a stage for which no path to a stable product was found, and the other five were off by 0.8 eV on average (about 80%). These checks, and any counts of repeated searches, are from calculations in our DFT code, another code. The quickest 26 of 28 steps that were searched afresh in both codes had the same sort of outcome, though in one a search found only a part of the path. Their r²SCAN+rVV10 barriers and other energies differed by a mean 0.018 eV (under 2%), and by at most 0.05 eV but for two reaction energies (0.13 and 0.28 eV), whose searches probably found different products. The other 2 weren't compared. RPBE has no dispersion term, so can put a state that dispersion binds, as it does a large adsorbed molecule, far too high. The methods' agreement is therefore also counted without it. A value “on a cluster” is a hybrid's on the slab, corrected to the named method on a cluster that is cut from it, and so isn't independent of that hybrid's."], "members": [{"member": "HF", "r²SCAN+rVV10": 0.86, "HSE06-D3(BJ)": 1.0, "rev-vdW-DF2": 0.74, "RPBE": 1.11, "ωB97M-V on a cluster": 1.04}, {"member": "H₂O", "r²SCAN+rVV10": 0.73, "HSE06-D3(BJ)": 0.84, "rev-vdW-DF2": 0.66, "RPBE": 1.16, "ωB97M-V on a cluster": 0.86}], "agreement": {"margin": 0.03, "all methods but RPBE and ωB97M-V on a cluster": {"on_each_member's_sign": {"agree": 2, "disagree": 0}, "on_each_pair's_order": {"agree": 1, "disagree": 0}}, "all methods": {"on_each_member's_sign": {"agree": 2, "disagree": 0}, "on_each_pair's_order": {"agree": 0, "disagree": 1}}, "HSE06-D3(BJ) against r²SCAN+rVV10": {"on_each_member's_sign": {"agree": 2, "disagree": 0}, "on_each_pair's_order": {"agree": 1, "disagree": 0}, "mean_difference": 0.125, "mean_absolute_difference_as_percent_of_the_mean_size": 15.7, "mean_absolute_difference_in_changes_between_members_as_percent_of_their_mean_size": 23.1}, "rev-vdW-DF2 against r²SCAN+rVV10": {"on_each_member's_sign": {"agree": 2, "disagree": 0}, "on_each_pair's_order": {"agree": 1, "disagree": 0}, "mean_difference": -0.095, "mean_absolute_difference_as_percent_of_the_mean_size": 11.9, "mean_absolute_difference_in_changes_between_members_as_percent_of_their_mean_size": 38.5}, "RPBE against r²SCAN+rVV10": {"on_each_member's_sign": {"agree": 2, "disagree": 0}, "on_each_pair's_order": {"agree": 0, "disagree": 1}, "mean_difference": 0.34, "mean_absolute_difference_as_percent_of_the_mean_size": 42.8, "mean_absolute_difference_in_changes_between_members_as_percent_of_their_mean_size": 138.5}, "ωB97M-V on a cluster against r²SCAN+rVV10": {"on_each_member's_sign": {"agree": 2, "disagree": 0}, "on_each_pair's_order": {"agree": 1, "disagree": 0}, "mean_difference": 0.155, "mean_absolute_difference_as_percent_of_the_mean_size": 19.5, "mean_absolute_difference_in_changes_between_members_as_percent_of_their_mean_size": 38.5}}}, {"quantity": "the adsorption energy, in eV", "methods_and_checks": ["Plane-wave PAW DFT on slabs in VASP 6.6.1, with no zero-point terms. A learned potential proposed the structures, r²SCAN+rVV10 converged them, and any other method is a single point on those. Where 17 saddles from the same search were set against experiments, mostly for small molecules on silicon and metals, r²SCAN+rVV10's energy from the gas was off by 0.38 eV on average (70% of their mean size), and too low in 16. Against seven measured activation energies of eliminations from silanes, halodisilanes and germanes in the gas, r²SCAN+rVV10 with zero-point terms was off by 0.18 eV on average (8%), and missed our mark on the changes between like reactions (0.28 eV off, or about 100% of their mean size). On those molecules ωB97M-V (7%) and CCSD(T) (5%) met our marks. The highest step of one atom's removal didn't predict the measured activation energies of eight whole etches of Si and SiO₂, and missed our mark. Three of those, all by halogens or their atoms, had a stage for which no path to a stable product was found, and the other five were off by 0.8 eV on average (about 80%). These checks, and any counts of repeated searches, are from calculations in our DFT code, another code. The quickest 26 of 28 steps that were searched afresh in both codes had the same sort of outcome, though in one a search found only a part of the path. Their r²SCAN+rVV10 barriers and other energies differed by a mean 0.018 eV (under 2%), and by at most 0.05 eV but for two reaction energies (0.13 and 0.28 eV), whose searches probably found different products. The other 2 weren't compared. RPBE has no dispersion term, so can put a state that dispersion binds, as it does a large adsorbed molecule, far too high. The methods' agreement is therefore also counted without it. A value “on a cluster” is a hybrid's on the slab, corrected to the named method on a cluster that is cut from it, and so isn't independent of that hybrid's."], "members": [{"member": "HF", "r²SCAN+rVV10": -0.68, "HSE06-D3(BJ)": -0.6, "rev-vdW-DF2": -0.64, "RPBE": -0.31, "ωB97M-V on a cluster": -0.6}, {"member": "H₂O", "r²SCAN+rVV10": -0.5, "HSE06-D3(BJ)": -0.46, "rev-vdW-DF2": -0.47, "RPBE": -0.07, "ωB97M-V on a cluster": -0.46}], "agreement": {"margin": 0.03, "all methods but RPBE and ωB97M-V on a cluster": {"on_each_member's_sign": {"agree": 2, "disagree": 0}, "on_each_pair's_order": {"agree": 1, "disagree": 0}}, "all methods": {"on_each_member's_sign": {"agree": 2, "disagree": 0}, "on_each_pair's_order": {"agree": 1, "disagree": 0}}, "HSE06-D3(BJ) against r²SCAN+rVV10": {"on_each_member's_sign": {"agree": 2, "disagree": 0}, "on_each_pair's_order": {"agree": 1, "disagree": 0}, "mean_difference": 0.06, "mean_absolute_difference_as_percent_of_the_mean_size": 10.2, "mean_absolute_difference_in_changes_between_members_as_percent_of_their_mean_size": 22.2}, "rev-vdW-DF2 against r²SCAN+rVV10": {"on_each_member's_sign": {"agree": 2, "disagree": 0}, "on_each_pair's_order": {"agree": 1, "disagree": 0}, "mean_difference": 0.035, "mean_absolute_difference_as_percent_of_the_mean_size": 5.9, "mean_absolute_difference_in_changes_between_members_as_percent_of_their_mean_size": 5.6}, "RPBE against r²SCAN+rVV10": {"on_each_member's_sign": {"agree": 2, "disagree": 0}, "on_each_pair's_order": {"agree": 1, "disagree": 0}, "mean_difference": 0.4, "mean_absolute_difference_as_percent_of_the_mean_size": 67.8, "mean_absolute_difference_in_changes_between_members_as_percent_of_their_mean_size": 33.3}, "ωB97M-V on a cluster against r²SCAN+rVV10": {"on_each_member's_sign": {"agree": 2, "disagree": 0}, "on_each_pair's_order": {"agree": 1, "disagree": 0}, "mean_difference": 0.06, "mean_absolute_difference_as_percent_of_the_mean_size": 10.2, "mean_absolute_difference_in_changes_between_members_as_percent_of_their_mean_size": 22.2}}}, {"quantity": "the reaction energy, in eV", "methods_and_checks": ["Plane-wave PAW DFT on slabs in VASP 6.6.1, with no zero-point terms. A learned potential proposed the structures, r²SCAN+rVV10 converged them, and any other method is a single point on those. Where 17 saddles from the same search were set against experiments, mostly for small molecules on silicon and metals, r²SCAN+rVV10's energy from the gas was off by 0.38 eV on average (70% of their mean size), and too low in 16. Against seven measured activation energies of eliminations from silanes, halodisilanes and germanes in the gas, r²SCAN+rVV10 with zero-point terms was off by 0.18 eV on average (8%), and missed our mark on the changes between like reactions (0.28 eV off, or about 100% of their mean size). On those molecules ωB97M-V (7%) and CCSD(T) (5%) met our marks. The highest step of one atom's removal didn't predict the measured activation energies of eight whole etches of Si and SiO₂, and missed our mark. Three of those, all by halogens or their atoms, had a stage for which no path to a stable product was found, and the other five were off by 0.8 eV on average (about 80%). These checks, and any counts of repeated searches, are from calculations in our DFT code, another code. The quickest 26 of 28 steps that were searched afresh in both codes had the same sort of outcome, though in one a search found only a part of the path. Their r²SCAN+rVV10 barriers and other energies differed by a mean 0.018 eV (under 2%), and by at most 0.05 eV but for two reaction energies (0.13 and 0.28 eV), whose searches probably found different products. The other 2 weren't compared. RPBE has no dispersion term, so can put a state that dispersion binds, as it does a large adsorbed molecule, far too high. The methods' agreement is therefore also counted without it. A value “on a cluster” is a hybrid's on the slab, corrected to the named method on a cluster that is cut from it, and so isn't independent of that hybrid's."], "members": [{"member": "HF", "r²SCAN+rVV10": -0.66, "HSE06-D3(BJ)": -0.5, "rev-vdW-DF2": -0.55, "RPBE": -0.15, "ωB97M-V on a cluster": -0.66}, {"member": "H₂O", "r²SCAN+rVV10": -0.26, "HSE06-D3(BJ)": -0.15, "rev-vdW-DF2": -0.16, "RPBE": 0.33, "ωB97M-V on a cluster": -0.29}], "agreement": {"margin": 0.03, "all methods but RPBE and ωB97M-V on a cluster": {"on_each_member's_sign": {"agree": 2, "disagree": 0}, "on_each_pair's_order": {"agree": 1, "disagree": 0}}, "all methods": {"on_each_member's_sign": {"agree": 1, "disagree": 1}, "on_each_pair's_order": {"agree": 1, "disagree": 0}}, "HSE06-D3(BJ) against r²SCAN+rVV10": {"on_each_member's_sign": {"agree": 2, "disagree": 0}, "on_each_pair's_order": {"agree": 1, "disagree": 0}, "mean_difference": 0.135, "mean_absolute_difference_as_percent_of_the_mean_size": 29.3, "mean_absolute_difference_in_changes_between_members_as_percent_of_their_mean_size": 12.5}, "rev-vdW-DF2 against r²SCAN+rVV10": {"on_each_member's_sign": {"agree": 2, "disagree": 0}, "on_each_pair's_order": {"agree": 1, "disagree": 0}, "mean_difference": 0.105, "mean_absolute_difference_as_percent_of_the_mean_size": 22.8, "mean_absolute_difference_in_changes_between_members_as_percent_of_their_mean_size": 2.5}, "RPBE against r²SCAN+rVV10": {"on_each_member's_sign": {"agree": 1, "disagree": 1}, "on_each_pair's_order": {"agree": 1, "disagree": 0}, "mean_difference": 0.55, "mean_absolute_difference_as_percent_of_the_mean_size": 119.6, "mean_absolute_difference_in_changes_between_members_as_percent_of_their_mean_size": 20.0}, "ωB97M-V on a cluster against r²SCAN+rVV10": {"on_each_member's_sign": {"agree": 2, "disagree": 0}, "on_each_pair's_order": {"agree": 1, "disagree": 0}, "mean_difference": -0.015, "mean_absolute_difference_as_percent_of_the_mean_size": 3.3, "mean_absolute_difference_in_changes_between_members_as_percent_of_their_mean_size": 7.5}}}]}